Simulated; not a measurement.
{"formula": "BaMg3Zn2", "space_group": "P6/mmm", "property": "electric field gradients and quadrupole couplings", "method": {"name": "r²SCAN", "program": "dft", "known_error": "In our tests on 74 crystals, 83 quadrupole couplings of various elements lay typically 10% from the measured ones, and within 25% four times in five, though small ones can be far off."}, "notes": ["The gradients are for atoms at rest. Vzz is the tensor's principal value of largest size. A coupling is the size of eQVzz/h, for the isotope's tabulated quadrupole moment Q (Stone, IAEA, INDC(NDS)-0833, 2021). A site's number counts its element's sites in the structure's order."], "caution": "Some of these results are doubtful; see the notes after them.", "values": {"sites": {"Ba1": {"Vzz_1e21_V_per_m2": 6.74, "asymmetry": 0.0, "isotope": "137Ba", "quadrupole_coupling_size_MHz": 38.4, "highest_NQR_line_MHz": 19.2}, "Ba2": {"Vzz_1e21_V_per_m2": -2.44, "asymmetry": 0.0, "isotope": "137Ba", "quadrupole_coupling_size_MHz": 13.9, "highest_NQR_line_MHz": 6.95}, "Mg1": {"Vzz_1e21_V_per_m2": 0.25, "asymmetry": 0.33, "isotope": "25Mg", "quadrupole_coupling_size_MHz": 1.21, "highest_NQR_line_MHz": 0.356}, "Mg2": {"Vzz_1e21_V_per_m2": 1.16, "asymmetry": 0.25, "isotope": "25Mg", "quadrupole_coupling_size_MHz": 5.59, "highest_NQR_line_MHz": 1.66}, "Zn": {"Vzz_1e21_V_per_m2": 3.78, "asymmetry": 0.94, "Vzz_axis": "at right angles to c", "isotope": "67Zn", "quadrupole_coupling_size_MHz": 11.2, "highest_NQR_line_MHz": 2.98}}}, "structure": {"cell": {"a": 10.539, "c": 4.68}, "sites": [["Ba", "1a", 0, 0, 0], ["Ba", "2d", "1/3", "2/3", 0.5], ["Mg", "3f", 0.5, 0, 0], ["Mg", "6k", 0.2997, 0, 0.5], ["Zn", "6l", 0.1885, 0.377, 0]], "relaxed_in": "r²SCAN", "starting_structure": "a calculated one from the Alexandria database"}, "ground_state": {"method": "r²SCAN", "program": "dft", "energy_above_hull_meV_per_atom": 13, "magnetic_order": "none"}, "notes_on_the_results": {"notes": ["At Ba1, Ba2, Mg1 and Mg2, a coarser mesh of k-points may change the gradient by up to a quarter, or by 0.04 × 10²¹ V/m² where it is small.", "Where the asymmetry is near 1, Vzz's sign and axis say little."]}, "run_times": {"this_property": ["r²SCAN single point with electric field gradients, 2 runs (18 atoms): 13 s (275 k-points) and 19 s (504 k-points) on 16 vCPUs (AMD EPYC)."]}}